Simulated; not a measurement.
{"formula": "TaO(AsO4)", "space_group": "Pnma", "property": "band gap under pressure", "method": {"name": "r²SCAN, from cells of slightly less and more volume with the shape and atoms relaxed, at 0 K", "program": "dft", "known_error": "In our tests of r²SCAN on nine mostly stiff crystals without moments, the gap's dE/d ln V was on average 1.0 eV from the measured one and its dE/dP 7 meV per GPa, though a soft crystal's error per GPa can be many times that."}, "notes": ["The slopes leave out spin–orbit coupling, which can change them.", "The remaining notes are on the crystal's structure and ground state.", "In a wide-gap oxide of Ti, V, Nb, Ta, Mo or W, the gap in r²SCAN is typically 0 to 15% below the measured edge of absorption, by our tests."], "caution": "Some of these results are doubtful; see the notes after them.", "structure": {"cell": {"a": 11.662, "b": 5.508, "c": 6.874}, "sites": [["Ta", "4c", 0.0589, 0.25, 0.161], ["As", "4c", 0.346, 0.25, 0.9723], ["O", "4a", 0, 0, 0], ["O", "4c", 0.2049, 0.25, 0.0183], ["O", "4c", 0.4142, 0.25, 0.1866], ["O", "8d", 0.1229, 0.0008, 0.3483]], "relaxed_in": "r²SCAN", "starting_structure": "a calculated one from the Materials Project"}, "values": {"gap_slope_with_pressure_meV_per_GPa": 24.4, "gap_slope_with_log_volume_eV": -3.16, "least_direct_gap_slope_with_log_volume_eV": -3.16, "hydrostatic_bulk_modulus_GPa": 130}, "ground_state": {"method": "r²SCAN", "program": "dft", "energy_above_hull_meV_per_atom": 9, "band_gap_eV": 3.69, "band_gap_with_spin_orbit_eV": 3.62, "magnetic_order": "none"}, "notes_on_the_results": {"notes": ["With 2% less and more volume (steps of 0.02 in ln V), and the shape and atoms relaxed, the pressure changes by +2.56 and −2.63 GPa, which is a bulk modulus of 130 GPa. Each 1% of volume changes a by 0.30%, b by 0.29% and c by 0.42%.", "The r²SCAN gap changes by +60 meV when squeezed and by −66 meV when stretched, so dE/d ln V is −3.16 eV and dE/dP is 24.4 meV per GPa.", "The gap stays direct, so the least direct gap has nearly the same slope.", "Its elastic constants give a hydrostatic bulk modulus of 121 GPa instead, so the modulus and any slopes are rough.", "The remaining notes are on the crystal's structure and ground state.", "The crystal lies 9 meV per atom above another structure of this formula, one from our own calculations in space group Cmc2_1."]}, "run_times": {"this_property": ["r²SCAN relaxation in a fixed cell, 6 runs (28 atoms, 80 k-points): from 21 s (3 steps) to 46 s (6 steps) on 16 vCPUs (AMD EPYC), summing to 3.1 min.", "r²SCAN single point with band energies, 3 runs (28 atoms, 24 k-points, bands at 28 k-points): 9 to 11 s each on 16 vCPUs (AMD EPYC), summing to 30 s.", "Together these used 58 vCPU-minutes."]}}